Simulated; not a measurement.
{"formula": "C14H13N5OZn", "space_group": "P-1", "property": "band gap under pressure", "method": {"name": "r²SCAN+rVV10, from cells of slightly less and more volume with the shape and atoms relaxed, at 0 K", "program": "dft", "known_error": "In our tests of r²SCAN on nine mostly stiff crystals without moments, the gap's dE/d ln V was on average 1.0 eV from the measured one and its dE/dP 7 meV per GPa, though a soft crystal's error per GPa can be many times that."}, "notes": ["Its molecules, chains or layers are only weakly bound to one another, so the modulus, and any slope per GPa, is rough.", "The remaining notes are on the crystal's structure and ground state.", "r²SCAN makes azides too stable beside N₂. So an azide can seem stable though the real one would release energy by giving off N₂.", "The gap in r²SCAN+rVV10 is typically 20 to 30% too narrow, by our tests."], "caution": "Some of these results are doubtful; see the notes after them.", "structure": {"cell": {"a": 6.044, "b": 10.413, "c": 11.253, "alpha": 67.3, "beta": 87.41, "gamma": 79.67}, "sites": [["Zn", "2i", 0.2431, 0.0493, 0.0248], ["C", "2i", 0.0164, 0.9541, 0.7317], ["C", "2i", 0.0538, 0.3045, 0.2496], ["C", "2i", 0.0652, 0.773, 0.6476], ["C", "2i", 0.1022, 0.9043, 0.6385], ["C", "2i", 0.1331, 0.2477, 0.1589], ["C", "2i", 0.2738, 0.3252, 0.049], ["C", "2i", 0.3038, 0.3358, 0.8368], ["C", "2i", 0.307, 0.3853, 0.6077], ["C", "2i", 0.3401, 0.2843, 0.7344], ["C", "2i", 0.3462, 0.3489, 0.502], ["C", "2i", 0.4171, 0.1389, 0.7567], ["C", "2i", 0.4281, 0.2072, 0.5234], ["C", "2i", 0.4662, 0.1054, 0.6471], ["C", "2i", 0.4946, 0.679, 0.8977], ["O", "2i", 0.4421, 0.0379, 0.8726], ["N", "2i", 0.0946, 0.8701, 0.0876], ["N", "2i", 0.0986, 0.1207, 0.1692], ["N", "2i", 0.1592, 0.7454, 0.1348], ["N", "2i", 0.2109, 0.6239, 0.1796], ["N", "2i", 0.3012, 0.2578, 0.9569], ["H", "2i", 0.0388, 0.056, 0.7293], ["H", "2i", 0.0884, 0.407, 0.2389], ["H", "2i", 0.1278, 0.7325, 0.5746], ["H", "2i", 0.1941, 0.9682, 0.56], ["H", "2i", 0.1894, 0.4361, 0.0034], ["H", "2i", 0.2489, 0.4951, 0.5938], ["H", "2i", 0.2793, 0.4511, 0.8064], ["H", "2i", 0.3171, 0.4289, 0.4053], ["H", "2i", 0.3934, 0.6215, 0.9763], ["H", "2i", 0.4094, 0.7886, 0.8537], ["H", "2i", 0.4611, 0.1766, 0.4415], ["H", "2i", 0.4712, 1.0046, 0.3367], ["H", "2i", 0.4869, 0.3692, 0.1737]], "relaxed_in": "r²SCAN+rVV10", "starting_structure": "a measured one from the Crystallography Open Database"}, "values": {"gap_slope_with_pressure_meV_per_GPa": -47.8, "gap_slope_with_log_volume_eV": 0.68, "least_direct_gap_slope_with_log_volume_eV": 0.78, "hydrostatic_bulk_modulus_GPa": 14.2}, "ground_state": {"method": "r²SCAN+rVV10", "program": "dft", "energy_above_hull_meV_per_atom": 234, "band_gap_eV": 2.6, "magnetic_order": "none"}, "notes_on_the_results": {"notes": ["With 2% less and more volume (steps of 0.02 in ln V), and the shape and atoms relaxed, the pressure changes by +0.31 and −0.26 GPa, which is a bulk modulus of 14.2 GPa. Each 1% of volume changes a by 0.25%, b by 0.45% and c by 0.41%, and the angles too.", "The r²SCAN+rVV10 gap changes by −14 meV when squeezed and by +13 meV when stretched, so dE/d ln V is 0.68 eV and dE/dP is −47.8 meV per GPa.", "The least direct gap changes by −16 meV when squeezed and by +15 meV when stretched, so its dE/d ln V is 0.78 eV and its dE/dP is −55.1 meV per GPa.", "A slope of under 1 eV in the volume is within the method's error, so even its sign is unsure.", "The remaining notes are on the crystal's structure and ground state.", "Its volume ends 5% smaller than in the measured structure from which it began. The calculation leaves out thermal and zero-point expansion."]}, "run_times": {"this_property": ["r²SCAN+rVV10 relaxation in a fixed cell, 11 runs (68 atoms, 60 k-points): from 61 s (1 step) to 3.8 min (11 steps) on 16 vCPUs (Intel Xeon), summing to 29 min.", "r²SCAN+rVV10 single point with band energies, 3 runs (68 atoms, bands at 52 k-points): from 50 s (24 k-points) to 64 s (16 k-points) on 16 vCPUs (Intel Xeon), summing to 2.8 min.", "Together these used 8.3 vCPU-hours."]}}